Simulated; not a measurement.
{"title": "Ag dissolved in ZrN", "series": ["Ag in conducting nitrides, between the sites", "Ag in conducting nitrides, on a metal's site", "Ag in conducting nitrides, on a non-metal's site", "Guests in ZrN, between the sites", "Guests in ZrN, on the N site", "Guests in ZrN, on the Zr site"], "method": "Plane-wave PAW DFT in our DFT code, in a neutral periodic cell of the ideal crystal, of fixed size, at 0 K, with no zero-point energy or spin–orbit coupling. The learned potential PET-OMat-S 1.0 proposed starting structures, and gives none of the values. r²SCAN relaxed them with quicker settings: a 2×2×2 k-mesh, a smearing of 0.2 eV, coarser grids, larger cores for a host's late metals, and plane waves that fade out around 390 eV. r²SCAN's energies are single points at those structures, on a 6×6×6 mesh (interpolated from a coarser one) with that cutoff at 510 eV and a search for lower electronic and magnetic states, and are extrapolated from a smearing of 0.1 eV to none. PBEsol, RPBE and optB86b-vdW gave single points on the coarse mesh, with spin only where r²SCAN has moments and with those structures stretched to each one's own lattice, and take r²SCAN's correction for the mesh.", "definitions": "A solution energy is that of putting one guest atom in the crystal, and is positive where that costs energy. The guest comes from face-centred cubic Ag. A removed host atom goes to a reservoir at either of two limits. Each is where the host meets that pure element (hexagonal close-packed Zr; N₂ gas) or, if that comes first, where the other element's vacancies cost nothing. Each method has its own limits, which are named as in r²SCAN. These are outer bounds, which ignore antisites, the host's other compounds and any that the guest would form. A relaxation volume is by how much the defect would swell a free crystal, from the cell's pressure. The strain energy is roughly what that swelling would take off the solution energy, and hasn't been taken off. A route's highest saddle includes the making of any vacancy, and so is its activation energy in equilibrium, along its easiest direction. Routes and sites that aren't listed aren't compared, and may be lower.", "known_errors": "These solution energies haven't been checked against measurements. Interstitials' barriers in compounds haven't been checked against measurements. In compounds, activation energies were on average 51% off the measured ones, and 9 of 10 were too high. That misses our mark for the values. In tests, a final mesh 1.6 times as dense moved 9 solution energies by 0.03 eV on average (0.9% of their size, and 0.06 eV at most). Cells of twice the size moved 15 solution energies by 0.05 eV on average (1.4% of their size, and 0.19 eV at most). VASP in our DFT code's place moved 9 solution energies by 0.01 eV on average (0.3% of their size, and 0.03 eV at most).", "host": {"name": "ZrN", "structure": "rock salt", "space_group": "Fm-3m (225)", "r²SCAN lattice constants, Å": [4.586, 4.586, 4.586], "r²SCAN bulk modulus, GPa": 262, "supercell": "128 sites, at least 12.97 Å from their images", "formation energy, eV per atom": {"r²SCAN": -1.94, "PBEsol": -1.94, "RPBE": -1.54, "optB86b-vdW": -1.95}, "r²SCAN mean Bader charges, e": {"Zr": 1.98, "N": -1.98}, "r²SCAN chemical potentials, in eV from the pure elements'": {"Zr-rich (where N vacancies cost nothing)": {"Zr": -0.4, "N": -3.48}, "N-rich (where Zr vacancies cost nothing)": {"Zr": -2.62, "N": -1.26}}}, "sites": {"on the Zr site": {"solution energy, eV": {"against pure Zr": {"r²SCAN": 4.82, "PBEsol": 5.33, "RPBE": 4.77, "optB86b-vdW": 5.13}, "Zr-rich (where N vacancies cost nothing)": {"r²SCAN": 4.42, "PBEsol": 4.86, "RPBE": 4.31, "optB86b-vdW": 4.74}, "N-rich (where Zr vacancies cost nothing)": {"r²SCAN": 2.2, "PBEsol": 1.88, "RPBE": 2.34, "optB86b-vdW": 1.92}}, "agreement": "r²SCAN, PBEsol, RPBE and optB86b-vdW put its value against pure Zr from 4.77 to 5.33 eV, a spread of 12% of r²SCAN's value.", "in r²SCAN": {"guest's nearest atoms' distances, Å": {"N": [2.42, 2.42, 2.42, 2.42, 2.42, 2.43]}, "guest's Bader charge, e": 0.45, "guest's Bader volume, Å³": 14.5, "guest's moment, μB": 0.0, "relaxation volume, Å³": 2.5, "those distances in the perfect crystal, Å": {"N": [2.29, 2.29, 2.29, 2.29, 2.29, 2.29]}, "guest's distance from the site, Å": 0.0, "largest move of a host atom, Å": 0.13, "strain energy of the fixed cell, eV": 0.0, "atoms around the guest (x y z from it, Å)": "N -2.42 0.00 0.00; N 0.00 -2.42 0.00; N 0.00 0.00 2.42; N 0.00 2.42 0.00; N 0.00 0.00 -2.42; N 2.42 0.00 0.00; Zr -2.27 0.00 2.27; Zr 0.00 -2.27 2.27; Zr -2.27 2.27 0.00; Zr 2.28 -2.27 0.00; Zr 0.00 2.27 -2.27; Zr 2.27 0.00 -2.27; Zr -2.27 -2.28 0.00; Zr -2.27 0.00 -2.28; Zr 0.00 -2.28 -2.28; Zr 0.00 2.28 2.28; Zr 2.28 0.00 2.28; Zr 2.28 2.28 0.00"}}, "on the N site": {"solution energy, eV": {"against pure N": {"r²SCAN": 8.36, "PBEsol": 8.06, "RPBE": 7.38, "optB86b-vdW": 8.08}, "Zr-rich (where N vacancies cost nothing)": {"r²SCAN": 4.89, "PBEsol": 4.66, "RPBE": 4.75, "optB86b-vdW": 4.57}, "N-rich (where Zr vacancies cost nothing)": {"r²SCAN": 7.1, "PBEsol": 7.63, "RPBE": 6.72, "optB86b-vdW": 7.39}}, "agreement": "r²SCAN, PBEsol, RPBE and optB86b-vdW put its value against pure N from 7.38 to 8.36 eV, a spread of 12% of r²SCAN's value.", "in r²SCAN": {"guest's nearest atoms' distances, Å": {"Zr": [2.53, 2.53, 2.53, 2.53, 2.53, 2.53], "N": [3.28, 3.28, 3.28, 3.28, 3.28, 3.28, 3.28, 3.28, 3.28, 3.28, 3.28]}, "guest's Bader charge, e": -1.37, "guest's Bader volume, Å³": 19.8, "guest's moment, μB": 0.0, "relaxation volume, Å³": 16.8, "those distances in the perfect crystal, Å": {"Zr": [2.29, 2.29, 2.29, 2.29, 2.29, 2.29]}, "guest's distance from the site, Å": 0.0, "largest move of a host atom, Å": 0.23, "strain energy of the fixed cell, eV": 0.15, "atoms around the guest (x y z from it, Å)": "Zr 0.01 2.53 0.00; Zr -2.53 -0.01 0.00; Zr 0.00 -0.01 -2.53; Zr 0.01 0.00 2.53; Zr 2.53 0.00 0.00; Zr 0.00 -2.53 0.00; N 0.00 2.32 2.32; N -2.32 0.00 -2.32; N 2.32 2.32 0.00; N 2.32 -0.01 2.32; N 0.00 -2.32 -2.32; N -2.32 -2.32 0.00; N 0.00 2.32 -2.32; N -2.32 2.32 0.00; N -2.32 0.00 2.32; N 2.32 0.00 -2.32; N 0.00 -2.32 2.32; N 2.32 -2.32 0.00"}}, "added, as an interstitial": {"solution energy, eV": {"r²SCAN": 10.32, "PBEsol": 10.3, "RPBE": 9.91, "optB86b-vdW": 10.18}, "agreement": "r²SCAN, PBEsol, RPBE and optB86b-vdW put it from 9.91 to 10.32 eV, a spread of 4% of r²SCAN's value.", "in r²SCAN": {"form": "The guest is on a site of N, 0.17 Å from its centre. An atom of N (2.1 Å from the guest) lies off the sites, 2.04 Å from an atom of Zr.", "guest's nearest atoms' distances, Å": {"N": [2.05], "Zr": [2.48, 2.48, 2.48, 2.6, 2.6, 2.6]}, "guest's Bader charge, e": -0.98, "guest's Bader volume, Å³": 18.0, "guest's moment, μB": 0.0, "relaxation volume, Å³": 26.9, "atoms around the guest (x y z from it, Å)": "N 1.18 1.18 1.18; Zr 0.09 -2.47 0.09; Zr -2.47 0.09 0.09; Zr 0.09 0.09 -2.47; Zr 2.60 0.10 0.10; Zr 0.10 0.10 2.60; Zr 0.10 2.60 0.10; N 0.09 -2.23 -2.23; N -2.23 -2.23 0.09; N -2.23 0.09 -2.23; N 0.10 -2.21 2.42; N 2.42 -2.21 0.10; N -2.21 0.10 2.42; N -2.21 2.42 0.10; N 2.42 0.10 -2.21; N 0.10 2.42 -2.21", "strain energy of the fixed cell, eV": 0.38}}}, "compared": {"Zr-rich (where N vacancies cost nothing)": {"lowest of these sites": {"r²SCAN": "Zr site", "PBEsol": "N site", "RPBE": "Zr site", "optB86b-vdW": "N site"}, "each route's highest saddle over the guest on its lowest site, or in a pair with a vacancy where that lies lower, eV": {"as an interstitial": {"r²SCAN": 7.31, "PBEsol": 7.05, "RPBE": 6.99, "optB86b-vdW": 7.05}, "by Zr vacancies": {"r²SCAN": 5.57, "PBEsol": 6.59, "RPBE": 5.06, "optB86b-vdW": 6.37}, "by N vacancies": {"r²SCAN": 3.67, "PBEsol": 3.3, "RPBE": 3.41, "optB86b-vdW": 3.29}}, "such a pair's depth under the lowest site, with its vacancy paid for and with no clusters, eV": {"on N sites": {"r²SCAN": -0.42, "PBEsol": 0.04, "RPBE": -0.41, "optB86b-vdW": 0.03}}, "lowest of these routes": {"r²SCAN": "by N vacancies", "PBEsol": "by N vacancies", "RPBE": "by N vacancies", "optB86b-vdW": "by N vacancies"}}, "N-rich (where Zr vacancies cost nothing)": {"lowest of these sites": {"r²SCAN": "Zr site", "PBEsol": "Zr site", "RPBE": "Zr site", "optB86b-vdW": "Zr site"}, "each route's highest saddle over the guest on its lowest site, or in a pair with a vacancy where that lies lower, eV": {"as an interstitial": {"r²SCAN": 9.52, "PBEsol": 9.79, "RPBE": 8.98, "optB86b-vdW": 9.69}, "by Zr vacancies": {"r²SCAN": 3.35, "PBEsol": 3.39, "RPBE": 3.11, "optB86b-vdW": 3.36}, "by N vacancies": {"r²SCAN": 10.32, "PBEsol": 11.99, "RPBE": 9.34, "optB86b-vdW": 11.56}}, "such a pair's depth under the lowest site, with its vacancy paid for and with no clusters, eV": {"on Zr sites": {"r²SCAN": -0.01, "PBEsol": 0.01, "RPBE": 0.02, "optB86b-vdW": 0.01}}, "lowest of these routes": {"r²SCAN": "by Zr vacancies", "PBEsol": "by Zr vacancies", "RPBE": "by Zr vacancies", "optB86b-vdW": "by Zr vacancies"}}}, "run_times": ["r²SCAN relaxation of the perfect supercell, in our DFT code (128 atoms): 57 s on 16 vCPUs (AMD EPYC).", "r²SCAN single points at the full cutoff, on the fine mesh with a search for lower electronic states, and on the coarse mesh, in our DFT code, 5 runs (128 to 129 atoms): 1,039 to 1,761 s each on 16 vCPUs (AMD EPYC, Intel Xeon).", "single points in PBEsol, RPBE, optB86b-vdW, in our DFT code, 4 runs (128 to 129 atoms): 121 to 772 s each on 8 vCPUs (AMD EPYC, Intel Xeon).", "relaxations of a reference crystal or molecule in each functional, in our DFT code, 8 runs (1 to 2 atoms): 6 to 15 s each on 8 vCPUs (AMD EPYC).", "a search for single sites' forms with the learned potential PET-OMat-S 1.0, which only proposes structures, 2 runs (128 atoms): 120 to 132 s each on 4 vCPUs (AMD EPYC).", "r²SCAN relaxations of one site, in our DFT code, 2 runs (128 atoms): 105 to 132 s each on 8 vCPUs (AMD EPYC).", "r²SCAN single points at the full cutoff, on the fine mesh with a search for lower electronic states, and on the coarse mesh, in our DFT code (128 atoms): 1,003 s on 32 vCPUs (AMD EPYC 9755).", "a search for forms and paths with the learned potential PET-OMat-S 1.0, which only proposes structures (129 atoms): 1,657 s on 8 vCPUs (AMD EPYC).", "a stretch of the search for the lowest path, which is many r²SCAN relaxations and elastic bands, in our DFT code, 2 runs (129 atoms): 835 to 3,045 s each on 16 vCPUs (AMD EPYC).", "single points in HSE06, in our DFT code (129 atoms): 60 s on one H200."]}